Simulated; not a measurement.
{"formula": "Sr3Ca4Au4", "space_group": "Immm", "property": "electric field gradients and quadrupole couplings", "method": {"name": "r²SCAN", "program": "our DFT code", "known_error": "These runs use's own PAW data, which differ from the ground state's."}, "notes": ["The gradients are for atoms at rest. Vzz is the tensor's principal value of largest size. A coupling is the size of eQVzz/h, for the isotope's tabulated quadrupole moment Q (Stone, IAEA, INDC(NDS)-0833, 2021). A site's number counts its element's sites in the structure's order.", "Spin–orbit coupling is left out, which can move the gradients at and beside Au. In our tests it moved some heavy elements' by next to nothing, and Bi's in Bi₂Se₃ by over half."], "caution": "Some of these results are doubtful; see the notes after them.", "values": {"sites": {"Sr1": {"Vzz_1e21_V_per_m2": 3.23, "asymmetry": 0.02, "isotope": "87Sr", "quadrupole_coupling_size_MHz": 23.8, "highest_NQR_line_MHz": 3.97}, "Sr2": {"Vzz_1e21_V_per_m2": -3.33, "asymmetry": 0.56, "isotope": "87Sr", "quadrupole_coupling_size_MHz": 24.6, "highest_NQR_line_MHz": 3.99}, "Ca": {"Vzz_1e21_V_per_m2": 0.65, "asymmetry": 0.41, "isotope": "43Ca", "quadrupole_coupling_size_MHz": 0.643, "highest_NQR_line_MHz": 0.135}, "Au1": {"Vzz_1e21_V_per_m2": 8.17, "asymmetry": 0.55, "Vzz_axis": "along c", "isotope": "197Au", "quadrupole_coupling_size_MHz": 108, "highest_NQR_line_MHz": 56.6}, "Au2": {"Vzz_1e21_V_per_m2": 9.97, "asymmetry": 0.43, "Vzz_axis": "along a", "isotope": "197Au", "quadrupole_coupling_size_MHz": 132, "highest_NQR_line_MHz": 67.9}}}, "structure": {"cell": {"a": 4.289, "b": 9.256, "c": 17.076}, "sites": [["Sr", "2a", 0, 0, 0], ["Sr", "4j", 0.5, 0, 0.3965], ["Ca", "8l", 0, 0.3106, 0.3286], ["Au", "4h", 0, 0.2139, 0.5], ["Au", "4i", 0, 0, 0.2465]], "relaxed_in": "r²SCAN", "starting_structure": "a calculated one from the Alexandria database"}, "ground_state": {"method": "r²SCAN", "program": "our DFT code", "energy_above_hull_meV_per_atom": 34, "magnetic_order": "none"}, "repeats": [{"of": "a calculation of field gradients", "report": ["Electric field gradients at Au, by VASP in r²SCAN, for the crystal at rest. Vzz is the tensor's principal value of largest size, in 10²¹ V/m², and η its asymmetry. C_Q is the size of eQVzz/h, for ¹⁹⁷Au, which has spin 3/2 and Q = +547 mb. Every atom is held where it was in our DFT code's calculation of the field gradients.", "Au1: Vzz = +6.45 along c and η = 0.82, so ¹⁹⁷Au has C_Q = 85.3 MHz and its NQR line at 47.2 MHz. A coarser mesh of k-points changes it by 10%.", "Au2: Vzz = +10.1 along a and η = 0.28, so ¹⁹⁷Au has C_Q = 133 MHz and its NQR line at 67.4 MHz.", "Of these sites Au2 counts, since its gradient is the largest.", "Vzz at other sites: Sr1 +3.30, Sr2 −3.46, Ca +0.62.", "Spin–orbit coupling is left out, which can move the gradients at and beside Au.", "The number of sites follows from the structure, which the repeat holds, so it isn't checked.", "In our repeats of about 150 crystals, VASP's gradients of over 10²¹ V/m² at Os to Hg differed in size from those of our DFT code by a median 19%, and were the larger four times in five."]}], "notes_on_the_results": {"notes": ["At Au1, a coarser mesh of k-points changes the gradient by 8%.", "By Löwdin's projections in our DFT code, Au1's d orbitals hold 9.71 electrons, and dxy + dx²−y² − (dxz + dyz)/2 − dz² is +0.02, with z along the axis of Vzz; Au2's d orbitals hold 9.67 electrons, and dxy + dx²−y² − (dxz + dyz)/2 − dz² is 0.00, with z along the axis of Vzz. These counts move charge from anions to cations, so they compare only between sites with like neighbours, and to about 0.03 electron. A positive imbalance makes Vzz more positive, but uneven p orbitals, which aren't counted, often outweigh it.", "The gradient at Au1 and Au2 is less sure than the known error says. Those of linear gold(I) were 11 to 38% too small, and those of square-planar gold(III) up to 1.9 mm/s off, most of all where the measured one is near zero.", "At Sr1, Sr2 and Ca, a coarser mesh of k-points may change the gradient by up to a quarter, or by 0.04 × 10²¹ V/m² where it is small."]}, "run_times": {"this_property": ["Our DFT code, r²SCAN single point with electric field gradients (11 atoms, 648 k-points): 2.4 min on 4 vCPUs (Intel Xeon).", "Our DFT code, r²SCAN single point with electric field gradients on a coarser k-mesh as a check (11 atoms, 288 k-points): 59 s on 4 vCPUs (Intel Xeon).", "Our DFT code, r²SCAN single point (11 atoms, 288 k-points): 13 s on 16 vCPUs (AMD EPYC).", "Together these used 17 vCPU-minutes."]}}